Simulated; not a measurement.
{"formula": "Sc2TiNiIr2Al3", "space_group": "Amm2", "property": "orbital make-up of the electronic states", "method": {"name": "r²SCAN, with Löwdin's projections of the states", "program": "our DFT code", "known_error": "In our tests on 61 crystals, our DFT code and VASP agreed within 0.05 eV on a centre and 1 point on a share nine times in ten, but another choice of orbitals often changes a share by 10 to 60% of itself, and typically moves a centre by 0.1 eV, or by 0.3 for an early metal's d and 0.7 for a metal's p."}, "notes": ["Our DFT code projects the states on free atoms' orbitals, made orthogonal by Löwdin's method, and our own script averages over energy, so counts and shares are approximate.", "A shell's centre is the mean energy of the middle 80% of its filled states, over all its element's atoms, and its marks are the means around their 10% and 90% points. Its count includes its share of the bonds, so a formally empty shell has one too.", "Energies are from the Fermi level, and states are counted down to −12 eV, or −17 for Sc 3d, Ti 3d and Al 3p. A shell may have gaps between its marks, so its centre is a mean and needn't be a level. Weight in a distant band can pull a mark far out, and the centre too.", "Densities of states are of both spins, and are converged to about 5%, except beside narrow peaks and in dips. Those at the Fermi level are averaged over about 0.1 eV, so beside a steep edge they take in its tail.", "The rest of the states lies in shells that aren't named, such as most elements' outer s, or in no orbital, as between the atoms. Most metals' empty p shells aren't projected on, so their neighbours' counts and shares take in part of that weight.", "The d shell of Sc is wide enough to take in part of the neighbours' states, so its weight in the filled states and at the Fermi level can be too high.", "These states are calculated without spin–orbit coupling, which would split Ir 5d."], "structure": {"cell": {"a": 3.185, "b": 12.319, "c": 7.255}, "sites": [["Sc", "4d", 0, 0.2009, 0], ["Ti", "2a", 0, 0, 0.4089], ["Ni", "2a", 0, 0, 0.8008], ["Ir", "4e", 0.5, 0.1569, 0.3065], ["Al", "2b", 0.5, 0, 0.0584], ["Al", "4e", 0.5, 0.1261, 0.6715]], "relaxed_in": "r²SCAN", "starting_structure": "a calculated one from the Open Quantum Materials Database"}, "values": {"filled_shells": {"Sc 3d": {"electrons_per_atom": 1.9, "centre_eV": -2.29, "lower_mark_eV": -5.0, "upper_mark_eV": -0.3}, "Ti 3d": {"electrons_per_atom": 2.8, "centre_eV": -2.3, "lower_mark_eV": -4.8, "upper_mark_eV": -0.3}, "Ni 3d": {"electrons_per_atom": 8.9, "centre_eV": -2.24, "lower_mark_eV": -3.4, "upper_mark_eV": -1.1}, "Ir 5d": {"electrons_per_atom": 8.0, "centre_eV": -3.04, "lower_mark_eV": -4.4, "upper_mark_eV": -1.7}, "Al 3p": {"electrons_per_atom": 2.4, "centre_eV": -3.12, "lower_mark_eV": -6.4, "upper_mark_eV": -0.4}}, "states_at_the_fermi_level_per_eV_per_atom": 0.49, "mean_states_per_eV_per_atom_in_ranges_from_the_fermi_level": {"−1.5 to 0 eV": 0.6, "−0.3 to 0 eV": 0.62, "0 to 0.3 eV": 0.54, "0 to 1.5 eV": 0.48}, "shares_at_the_fermi_level_percent": {"Al 3p": 27, "Sc 3d": 23, "Ti 3d": 20, "Ir 5d": 12, "Ni 3d": 9, "the rest": 9}, "states_at_the_fermi_level_per_eV_per_atom_of_its_element": {"Sc 3d": 0.5, "Ti 3d": 0.89, "Ni 3d": 0.39, "Ir 5d": 0.26, "Al 3p": 0.41}}, "ground_state": {"method": "r²SCAN", "program": "our DFT code", "energy_above_hull_meV_per_atom": 89, "magnetic_order": "none"}, "notes_on_the_results": {"notes": ["Within 1.5 eV of the Fermi level the density of states, per eV and atom and averaged over about 0.1 eV, is highest (0.89) at +1.35 eV. Within 1.5 eV of the Fermi level it is lowest (0.22) at +0.60 eV."]}, "run_times": {"this_property": ["Our DFT code, r²SCAN single point with density of states (9 atoms, 396 k-points, 2,541-point k-mesh for the density of states): 30 s on 16 vCPUs (AMD EPYC)."]}}